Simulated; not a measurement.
{"material": "Cmcm LaRh(010) on Fm-3m Pd(110)", "family": "joints between two conductors", "design": {"substrate": "Pd", "film": "LaRh", "fit": 1}, "method": "One abrupt interface between two stoichiometric slabs in vacuum, at 0 K, with the film strained to the substrate. Indices are on the axes of each space group's standard setting. Each crystal was relaxed beforehand in r²SCAN+rVV10 in VASP. The learned potential PET-MAD ranked its faces and endings, and with D3 chose the arrangement, and but for magnetic metals and some other magnets set the film's thinning and inner displacements and each slab's far face, which DFT holds as they are. r²SCAN+rVV10 in our DFT code (PAW, 480 eV, dipole correction) relaxed up to 6 Å on each side of the interface, and the same atoms of each slab alone, for up to three pairs of endings. The values are those of the pair with the highest work of separation less the cost of its two cuts, which is the potential's less what the bare slabs gain in DFT.", "check_against_measurements": {"summary": "The works were compared with published values for 30 pairs. The 6 pairs of solid elements, whose values rest on estimated surface energies, were 0.27 J/m² off (root mean square), but the 24 of a metal on a carbide, nitride or boride, mostly measured as liquid drops and then raised by 28% (the median by which the solid metals' calculated surface energies exceed their liquids' measured surface tensions), were 1.3 J/m² too high on average, and their differences hardly beat predicting none (1.15 against 1.26 J/m²). The work functions of 41 faces, nearly all of elements, were 0.31 eV off, and 0.11 eV too low on average. Works between other compounds, and the distance, are unchecked. About a fifth of the library was added after this comparison: most of its magnets, ordered alloys and semimetals, every crystal of over 24 atoms, and those with Pr, Nd or a noble gas.", "properties": {"work of separation": {"bar": "missed, with an error in a change of 1.18 J/m², against a bar of 0.45 and 1.44 for predicting no change", "least_change_taken_as_resolved": "1.45 J/m²"}, "contact potential": {"bar": "missed, with an error in a change of 0.41 eV, against a bar of 0.30 and 0.82 for predicting no change", "least_change_taken_as_resolved": "0.45 eV"}}}, "warnings": ["Nothing tests how far the two crystals would react in time, or whether this interface could be grown. Other faces, endings or oxygen contents can give very different values."], "substrate": {"formula": "Pd", "space_group": "Fm-3m", "lattice_lengths_A": [3.897, 3.897, 3.897], "face": "(110)", "cells_in_the_ending": 1, "outer_planes_before_relaxing": "Pd, Pd at 1.4 Å, Pd at 2.8 Å", "bare_work_function_eV": 4.87}, "film": {"formula": "LaRh", "space_group": "Cmcm", "lattice_lengths_A": [3.966, 11.513, 4.098], "face": "(010)", "cells_in_the_ending": 1, "outer_planes_before_relaxing": "La, Rh at 0.6 Å, Rh at 2.6 Å", "on_the_relaxed_bare_face": "each element's outermost atom lies at a depth of 0.0 Å for La and 0.6 Å for Rh", "note": "The lattice lengths are the unstrained crystal's, and the bare levels the strained film's.", "bare_work_function_eV": 2.88}, "fit": "2 cells of LaRh(010) on 3 of Pd(110), with [100] along [001], in 32.2 Å² and 43 atoms; the film is strained by +0.9% and −1.7% in the plane and +0.8% along its normal", "values": {"work_of_separation_J_per_m2": 3.64, "shortest_distance_across_A": 2.73, "contact_potential_eV": -1.99}, "standard_errors": {}, "definitions": {"work_of_separation_J_per_m2": "The energy to part the interface into two relaxed slabs, with the film still strained.", "shortest_distance_across_A": "The shortest distance between an atom of the substrate and one of the film.", "contact_potential_eV": "The film's work function less the substrate's, on the bare faces that join."}, "search": ["the learned potential PET-MAD, with D3's dispersion, relaxed 32 placings, and has a work of separation of 3.97 J/m² for this one", "LaRh ends, before relaxing and in one cell of its face, in La, Rh at 0.6 Å, Rh at 2.6 Å"], "other_endings": [], "bonding": "shortest distance across 2.73 Å (Rh–Pd, the film's atom first); contacts within 1.17 times their covalent radii and 0.7 Å of both atoms' shortest: Rh–Pd 9.3 per nm² at 2.73–2.83 Å, La–Pd 31.0 per nm² at 2.80–3.29 Å", "structure": {"cell_A": [[0.0, 3.897, 0.0], [-8.267, 0.0, 0.0], [0.0, 0.0, 34.56]], "symbols": "Pd Pd Pd Pd Pd Pd Pd Pd Pd Pd Pd Pd Pd Pd Pd Pd Pd Pd Pd Pd Pd Pd Pd Pd Pd Pd Pd La Rh Rh La La Rh Rh La La Rh Rh La La Rh Rh La", "substrate_atoms": 27, "positions_from_the_learned_potential_A": [[-5.5, 3.9, 6.57], [-4.13, 1.95, 7.84], [-5.51, 0.0, 9.25], [-4.13, 1.95, 10.63], [-5.51, 0.0, 11.97], [-4.14, 1.95, 13.36], [-5.51, 3.9, 14.77], [-4.15, 1.95, 16.15], [-5.51, 3.89, 17.6], [-2.75, 3.9, 6.57], [-1.37, 1.95, 7.84], [-2.75, 0.0, 9.25], [-1.38, 1.95, 10.63], [-2.76, 0.0, 11.97], [-1.38, 1.95, 13.34], [-2.77, 3.9, 14.7], [-1.38, 1.95, 16.07], [-2.72, 3.89, 17.41], [-8.26, 3.9, 6.57], [-6.88, 1.95, 7.84], [-8.26, 0.0, 9.25], [-6.89, 1.95, 10.63], [0.0, 0.0, 11.97], [-6.88, 1.95, 13.36], [-8.26, 3.9, 14.7], [-6.87, 1.95, 16.15], [-0.04, 3.89, 17.41], [-1.38, 3.88, 27.99], [-7.59, 1.93, 27.41], [-1.38, 1.95, 25.4], [-7.58, 3.9, 24.88], [-1.38, 1.95, 22.33], [-7.69, 3.89, 21.92], [-1.38, 3.89, 19.89], [-7.53, 1.94, 19.22], [-5.51, 3.88, 27.99], [-3.46, 1.93, 27.41], [-5.52, 1.95, 25.4], [-3.45, 3.9, 24.88], [-5.52, 1.95, 22.42], [-3.35, 0.0, 21.92], [-5.53, 3.89, 20.3], [-3.52, 1.95, 19.22]], "relaxed_positions_A": [[-5.5, 3.9, 6.57], [-4.13, 1.95, 7.84], [-5.51, 0.0, 9.25], [-4.13, 1.95, 10.63], [-5.51, 0.0, 11.97], [-4.14, 1.95, 13.36], [-5.51, 3.9, 14.78], [-4.15, 1.95, 16.16], [-5.51, 3.9, 17.57], [-2.75, 3.9, 6.57], [-1.37, 1.95, 7.84], [-2.75, 0.0, 9.25], [-1.38, 1.95, 10.63], [-2.76, 0.0, 11.97], [-1.38, 1.95, 13.35], [-2.77, 3.9, 14.72], [-1.38, 1.95, 16.11], [-2.72, 3.9, 17.45], [-8.26, 3.9, 6.57], [-6.88, 1.95, 7.84], [-8.26, 0.0, 9.25], [-6.89, 1.95, 10.63], [0.0, 0.0, 11.97], [-6.89, 1.95, 13.36], [-8.26, 3.9, 14.72], [-6.88, 1.95, 16.16], [-0.04, 3.9, 17.45], [-1.38, 3.88, 28.23], [-7.59, 1.93, 27.66], [-1.38, 1.95, 25.65], [-7.58, 3.89, 25.13], [-1.38, 1.95, 22.49], [-7.66, 3.89, 21.98], [-1.38, 3.9, 19.94], [-7.52, 1.95, 19.3], [-5.51, 3.88, 28.23], [-3.45, 1.93, 27.66], [-5.52, 1.95, 25.65], [-3.45, 3.89, 25.13], [-5.52, 1.95, 22.59], [-3.38, -0.0, 21.98], [-5.52, 3.9, 20.3], [-3.52, 1.95, 19.3]], "largest_force_eV_per_A": 0.061}, "run_times": ["structure search with the learned potential PET-MAD and D3 (43 atoms): 99 s on 16 vCPUs (AMD EPYC).", "r²SCAN+rVV10 relaxation of a slab in our DFT code, 3 runs (16 to 43 atoms): 25 to 66 s each on 16 vCPUs (AMD EPYC).", "r²SCAN+rVV10 single point of a slab in our DFT code, 3 runs (16 to 43 atoms): 14 to 88 s each on 16 vCPUs (AMD EPYC)."]}